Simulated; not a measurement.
{"formula": "CaCuScTe3", "space_group": "C2/m", "property": "Bader charges", "method": {"name": "r²SCAN+rVV10, with Bader's analysis of the density", "program": "our DFT code", "known_error": "In our tests on over 100 crystals, our DFT code's and VASP's mean charges of an element differed by 0.01 e in the median, and by about 0.3 e at most, in perchlorates, where our DFT code's match a calculation with all the electrons."}, "notes": ["Sites are numbered by element in the order of the structure's list, and are given only where an element's atoms differ by 0.05 e or more.", "A Bader charge is not an oxidation state: in a salt it's usually smaller, and in an alloy it also counts how the atoms share the space.", "Our own script averages the atoms' charges, and gives any maximum of the density on a bond between two like atoms of a non-metal or metalloid to those atoms.", "The values leave out spin–orbit coupling.", "The remaining notes are on the crystal's structure and ground state.", "The ground state's two gaps alone don't show whether spin–orbit coupling has inverted the bands.", "r²SCAN+rVV10 puts Cu's and Ag's filled d levels too high, so such a compound's gap is typically 0.6 to 1.1 eV too narrow, and can close.", "With spin–orbit coupling a gap in r²SCAN+rVV10 is usually too narrow, unless the bands are inverted, so it needn't be nearer the real one than the gap without."], "values": {"mean_charges_e": {"Ca": 1.46, "Cu": 0.2, "Sc": 1.68, "Te": -1.12}, "charges_of_unlike_sites_e": {"Te1": -0.89, "Te2": -1.14, "Te3": -1.1, "Te4": -1.23}, "mean_basin_volumes_Å3": {"Ca": 14.6, "Cu": 16.9, "Sc": 11.8, "Te": 39.1}}, "structure": {"cell": {"a": 19.091, "b": 4.157, "c": 8.289, "beta": 102.18}, "sites": [["Ca", "4i", 0.1229, 0, 0.567], ["Cu", "4i", 0.4561, 0, 0.7925], ["Sc", "4i", 0.1606, 0, 0.0828], ["Te", "2a", 0, 0, 0], ["Te", "2d", 0, 0.5, 0.5], ["Te", "4i", 0.3204, 0, 0.6681], ["Te", "4i", 0.3216, 0, 0.1488]], "relaxed_in": "r²SCAN+rVV10", "starting_structure": "a calculated one from the Open Quantum Materials Database"}, "ground_state": {"method": "r²SCAN+rVV10", "program": "our DFT code", "energy_above_hull_meV_per_atom": 83, "magnetic_order": "none"}, "run_times": {"this_property": ["Our DFT code, r²SCAN+rVV10 single point with Bader charges (12 atoms, 135 k-points): 10 s on 16 vCPUs (AMD EPYC)."]}}